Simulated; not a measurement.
{"fragment": "HfCp2", "formula": "HfC10H10", "abbreviations": {"Cp": "cyclopentadienyl, C5H5"}, "face": "HfN(100)", "about": "Part of a network of reactions for the thermal atomic layer deposition of HfN on itself. The slab was cut from the crystal at rev-vdW-DF2's lattice (a = 4.529 Å), and is 6.9 Å thick, with its lowest 50% of atoms held and Hf and N outermost. In rev-vdW-DF2 it had the lowest surface energy of 6 endings with the film's own formula, of 6 low-index faces that aren't polar, each in its smallest cell. In rev-vdW-DF2's tests of this slab with Cl, CO and an adatom, a finer k-mesh than the energies' moved an energy of adsorption by up to 0.02 eV (1.1%), a wider cell (where the site was the same) by 0.01 eV (0.6%), and more held layers by 0.07 eV (3.0%), where the percentages are of those energies' mean size. Its low work function can bring the program's warning of density in the vacuum, but 7.5 Å more vacuum moved the energies of NH₃, NH₂ and Br by at most 0.001 eV (0.1% of their binding). Vibrations are taken on a rigid slab, so by the reduced mass the stretch of a bond to one of its N, other than H's, can be a quarter or more too low.", "method": "Plane-wave PAW DFT. rev-vdW-DF2 made the structures and vibrations, from starts that learned potentials proposed, and r²SCAN+rVV10, optB88-vdW and RPBE are single points on those structures. optB88-vdW is close kin to rev-vdW-DF2, so their agreement shows little, and RPBE has no dispersion, so it binds large fragments too weakly. A star marks what is adsorbed. Each fragment is alone in its cell on a clean face, where a film that grows is crowded and rough. Energies are electronic, with no zero-point energy unless they say so. The slab is Hf60N60, with its lowest 60 atoms held, in a cell of 1.54 nm² by 25 Å, with a dipole correction. Its k-mesh is 2×2 shifted for structures and 3×3 shifted for energies, which are extrapolated from a Gaussian smearing of 0.2 eV. Each energy had a search for lower electronic states. rev-vdW-DF2's also tested for a magnet, and the other methods have spin only where it found one. Free molecules and solids were relaxed in rev-vdW-DF2 too, in cells and meshes of their own, and each method has one cutoff for them and the slab. Atoms count as bonded within 1.22 times the sum of their covalent radii plus 0.1 Å, and hollows of different stacking aren't told apart. Wavenumbers are with the slab held still, so by the reduced mass the stretch of a bond to one of its atoms is too low, by up to about half where that atom is much the lighter.", "search": "The learned potential PET-MAD relaxed 112 starts, which were made by docking it at random sites. It then tried 96 changes to the lowest. Another learned potential relaxed 144 more starts. DFT relaxed 4 of the proposed structures.", "known_errors": ["Against 9 binding energies of H, O and small molecules on Ru, Rh and Ir, derived from measurements, the mean absolute error was 0.33 eV (29% of the mean size) in rev-vdW-DF2, 0.49 (43%) in r²SCAN+rVV10, 0.33 (29%) in optB88-vdW and 0.29 (25%) in RPBE. In rev-vdW-DF2, all of them were too strong. RPBE's error is mostly that of NH₃ and two alkanes, which it binds too weakly or not at all. In rev-vdW-DF2, 7 differences between them of over 0.2 eV (0.61 on average) were 25% off, and 100% had the right sign. So rev-vdW-DF2 missed our pass mark (0.2 eV and 25%, with differences under 50% off and 85% right in sign). Trends between faces are barely tested. No measured case had a halogen, a precursor or a large ligand, or was on Mo or a compound.", "In all 26 whole reactions that were checked against tabulated enthalpies (of metal halides, carbonyls and RuO₄), all four methods put the way from the gaseous precursor to the film too far uphill, by a mean 1.6 to 1.9 eV a molecule (47% to 57% of the mean size). Their spread doesn't show this error, and how it's shared among the steps is unknown.", "A random 75 early fragments were searched again, about three times as hard and from another seed. In rev-vdW-DF2 that found a state over 0.1 eV lower (3% of a mean formation energy) in 6 of them, by at most 0.8 eV. The larger ones among them had had about 50 to 65 starts on PET-MAD, where later ones have 112."], "first_starts_that_became_something_else_on_PET-MAD": {"HfH(cyclo[CCHCHCHCH])(Cp)*": 2}, "formation_energy_eV": {"reaction": "Hf(solid) + 10 CH4(g) → HfCp2* + 15 H2(g)", "rev-vdW-DF2": 8.98, "r²SCAN+rVV10": 9.94, "optB88-vdW": 8.76, "RPBE": 12.05, "range": "3.29 eV, 33% of their mean size (1.18 eV without RPBE)", "signs": "agree"}, "in_rev-vdW-DF2": {"bonded": "Hf to 4 Hf and 1 N; C to 1 Hf (×2); H to 1 Hf (×2)", "bonds_to_the_slab_Å": {"Hf1–N(s)": [2.2], "Hf1–Hf(s)": [3.29, 3.29, 3.31, 3.31], "C6–Hf(s)": [2.49], "H7–Hf(s)": [2.21], "C12–Hf(s)": [2.49], "H13–Hf(s)": [2.21]}, "own_bonds_Å": {"Hf1–C2": 2.65, "Hf1–C4": 2.5, "C2–C4": 1.41, "Hf1–C6": 2.43, "C4–C6": 1.45, "Hf1–C8": 2.51, "C6–C8": 1.45, "Hf1–C10": 2.65, "C2–C10": 1.42, "C8–C10": 1.41, "Hf1–C12": 2.43, "Hf1–C14": 2.5, "C12–C14": 1.45, "Hf1–C16": 2.65, "C14–C16": 1.41, "Hf1–C18": 2.65, "C16–C18": 1.42, "Hf1–C20": 2.51, "C12–C20": 1.45, "C18–C20": 1.41}, "bader_charge_e": -0.17, "bader_charges_e": {"Hf1": 1.39, "C2": -0.11, "C4": -0.17, "C6": -0.4, "C8": -0.17, "C10": -0.11, "C12": -0.4, "C14": -0.17, "C16": -0.11, "C18": -0.11, "C20": -0.17}, "work_function_eV": {"clean": 2.87, "with_it": 2.81}, "d_band_centre_of_the_bonded_atoms_when_clean_eV": 1.44, "largest_move_of_a_slab_atom_Å": 0.13, "wavenumbers_cm-1": "44 49 64 94 101 121 125 160 165 173 220 230 272 286 309 569 589 590 593 707 713 720 737 803 803 807 817 820 855 872 874 876 910 949 955 996 997 1032 1038 1041 1056 1101 1104 1205 1208 1292 1297 1363 1371 1390 1397 1426 1427 2880 2882 3127 3138 3139 3144 3149 3152 3155 3163", "poses_and_their_eV_above_it_on_the_structures_mesh": [["Hf to 4 Hf and 1 N; C to 1 Hf (×2); H to 1 Hf (×2)", 0.0], ["Hf to 4 Hf and 1 N; C to 1 Hf (×2); H to 1 Hf (×2)", 0.02]], "structure_Å": "Hf1 0.00 0.00 2.29; C2 -1.61 0.20 4.38; H3 -1.61 -0.53 5.19; C4 -2.34 0.07 3.18; H5 -3.07 -0.70 2.94; C6 -2.08 1.26 2.39; H7 -2.90 1.73 1.83; C8 -1.14 2.07 3.14; H9 -0.81 3.07 2.85; C10 -0.88 1.41 4.35; H11 -0.22 1.77 5.13; C12 2.08 -1.26 2.40; H13 2.90 -1.73 1.83; C14 2.34 -0.07 3.18; H15 3.07 0.70 2.94; C16 1.61 -0.20 4.38; H17 1.60 0.53 5.19; C18 0.88 -1.41 4.35; H19 0.22 -1.77 5.13; C20 1.14 -2.08 3.14; H21 0.81 -3.07 2.85; Hf(s) -1.96 1.18 -0.09; Hf(s) -1.20 -2.00 -0.03; Hf(s) 1.96 -1.18 -0.09; Hf(s) 1.20 2.00 -0.03; N(s) 0.00 0.00 0.09"}, "run_times": ["a search for a fragment's poses with the learned potential PET-MAD (141 atoms): 996 s on 16 vCPUs (AMD EPYC).", "relaxations with a learned potential, and not DFT (141 atoms): 37 s on one shared H100.", "rev-vdW-DF2 relaxation of a slab, 5 runs (120 to 141 atoms): 125 to 5,283 s each on 16 vCPUs (AMD EPYC, Intel Xeon).", "a run of the DFT code that needed more memory, 2 runs (120 to 141 atoms): 484 to 1,107 s each on 16 vCPUs (Intel Xeon).", "rev-vdW-DF2 single point on a slab, with a search for lower electronic states, 2 runs (120 to 141 atoms): 928 to 2,595 s each on 32 vCPUs (AMD EPYC, Intel Xeon).", "r²SCAN+rVV10 single point on a slab, with a search for lower electronic states, 2 runs (120 to 141 atoms): 569 to 899 s each on 16 vCPUs (AMD EPYC, Intel Xeon).", "optB88-vdW single point on a slab, with a search for lower electronic states, 2 runs (120 to 141 atoms): 219 to 254 s each on 16 vCPUs (AMD EPYC, Intel Xeon).", "RPBE single point on a slab, with a search for lower electronic states, 2 runs (120 to 141 atoms): 135 to 162 s each on 16 vCPUs (AMD EPYC).", "rev-vdW-DF2 single point on a slab, with a search for lower electronic states (120 atoms): 70 s on 16 vCPUs (AMD EPYC).", "rev-vdW-DF2 force constants of an adsorbate by finite differences in the DFT code, 4 runs (141 atoms): 1,876 to 4,444 s each on 16 vCPUs (AMD EPYC, Intel Xeon)."]}